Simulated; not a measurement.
{"formula": "Pd5Au4In", "space_group": "P4/mmm", "property": "Mössbauer parameters", "of": {"nucleus": "197Au"}, "method": {"name": "r²SCAN", "program": "dft", "known_error": "Those of linear gold(I) were 11 to 38% too small, and those of square-planar gold(III) up to 1.9 mm/s off, most of all where the measured one is near zero."}, "notes": ["Spin–orbit coupling is left out, which can move the gradients at and beside Au and In. In our tests it moved some heavy elements' by next to nothing, and Bi's in Bi₂Se₃ by over half."], "structure": {"cell": {"a": 3.287, "c": 15.238}, "sites": [["Pd", "1a", 0, 0, 0], ["Pd", "2g", 0, 0, 0.1997], ["Pd", "2g", 0, 0, 0.402], ["Au", "2h", 0.5, 0.5, 0.0993], ["Au", "2h", 0.5, 0.5, 0.2976], ["In", "1d", 0.5, 0.5, 0.5]], "relaxed_in": "r²SCAN", "starting_structure": "a calculated one from the Alexandria database"}, "values": {"sites": {"Au1": {"isomer_shift_mm_per_s": null, "quadrupole_splitting_mm_per_s": -0.15, "Vzz_1e21_V_per_m2": -1.4, "asymmetry": 0, "Vzz_axis": "along c (towards a neighbouring Au)"}, "Au2": {"isomer_shift_mm_per_s": null, "quadrupole_splitting_mm_per_s": 0.05, "Vzz_1e21_V_per_m2": 0.51, "asymmetry": 0, "Vzz_axis": "along c (along its bonds to Au and In)"}}}, "ground_state": {"method": "r²SCAN", "program": "dft", "energy_above_hull_meV_per_atom": 36, "magnetic_order": "none"}, "notes_on_the_results": {"notes": ["The parameters are for atoms at rest. Velocities are for the γ ray of 77.3 keV. The splitting has the sign of eQVzz, for the ground level's tabulated quadrupole moment Q of +547 mb (Stone, IAEA, INDC(NDS)-0833, 2021). A site's number counts its element's sites in the structure's order.", "At Au1 the isomer shift comes out as +0.81 mm/s.", "At Au2 the isomer shift comes out as +0.88 mm/s.", "By Löwdin's projections in the DFT code, Au1's d orbitals hold 9.75 electrons, and dxy + dx²−y² − (dxz + dyz)/2 − dz² is +0.01, with z along the axis of Vzz; Au2's d orbitals hold 9.75 electrons, and dxy + dx²−y² − (dxz + dyz)/2 − dz² is +0.03, with z along the axis of Vzz. These counts move charge from anions to cations, so they compare only between sites with like neighbours, and to about 0.03 electron. A positive imbalance makes Vzz more positive, but uneven p orbitals, which aren't counted, often outweigh it.", "The isomer shift is against a source in Pt, from the density at the nucleus by a straight line that is fitted to the measured shifts of 12 sites. It misses those by nearly a fifth of their range, so the shift isn't given as a value."]}, "run_times": {"this_property": ["r²SCAN single point with electric field gradients (10 atoms, 2,400 k-points): 2.8 min on 4 vCPUs (Intel Xeon).", "r²SCAN single point with electric field gradients on a coarser k-mesh as a check (10 atoms, 1,176 k-points): 48 s on 4 vCPUs (Intel Xeon).", "r²SCAN single point (10 atoms, 512 k-points): 26 s on 4 vCPUs (AMD EPYC).", "Together these used 16 vCPU-minutes."]}}